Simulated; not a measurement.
{"formula": "SrNb2O6", "space_group": "P2_1/c", "property": "point defect", "of": {"defect": "W on Nb's site", "site": ["Nb", "4e", 0.0122, 0.5258, 0.144]}, "method": {"name": "HSE06 supercell at one k-point, with the atoms held where r²SCAN left them after a search in PBEsol, and corrected for its size", "program": "VASP 6.6.1, with our DFT code for the band gap and the permittivities, and pydefect 0.10.1 for the correction", "known_error": "Twenty donors' levels were 0.13 eV from measured ones on average, but the eight deeper than 0.1 eV were 0.3 off and the worst 1.2."}, "notes": ["Only the nearest neighbours are listed, so longer bonds may be left out.", "In such a compound of Nb, HSE06's gap may be too wide as well as too narrow, and the levels' depths err with it.", "The remaining notes are on the crystal's structure and ground state.", "In a wide-gap oxide of Ti, V, Nb, Ta, Mo or W, the gap in r²SCAN is typically 0 to 15% below the measured edge of absorption, by our tests."], "caution": "Some of these results are doubtful; see the notes after them.", "values": {"host_band_gap_eV": 4.53, "stable_charges": [1, 0], "further_charges_may_be_stable": true, "transition_levels": [{"charges": "+1/0", "above_valence_band_eV": 4.03, "below_conduction_band_eV": 0.5}]}, "structure": {"cell": {"a": 7.717, "b": 5.601, "c": 11.046, "beta": 90.32}, "sites": [["Sr", "4e", 0.2499, 0.0352, 0.0391], ["Nb", "4e", 0.0122, 0.5258, 0.144], ["Nb", "4e", 0.4765, 0.0336, 0.3573], ["O", "4e", 0.0336, 0.7187, 0.9743], ["O", "4e", 0.0483, 0.6373, 0.712], ["O", "4e", 0.2486, 0.1408, 0.3711], ["O", "4e", 0.2508, 0.0328, 0.6462], ["O", "4e", 0.4491, 0.6421, 0.7129], ["O", "4e", 0.4668, 0.7195, 0.9743]], "relaxed_in": "r²SCAN", "starting_structure": "a measured one from the Crystallography Open Database"}, "ground_state": {"method": "r²SCAN", "program": "our DFT code", "energy_above_hull_meV_per_atom": 0, "magnetic_order": "none"}, "notes_on_the_results": {"notes": ["Charges from +1 to −3 were calculated, in a supercell of 72 atoms whose images lie 9.5 Å apart. There, at one mean-value k-point, away from Γ, VASP relaxed 17 defect structures with PBEsol, and then, with r²SCAN, the best at each charge that the defect held. A relaxation stops, often at its first step in the second functional, once it is predicted to gain under 4 meV more in the first or 8 meV in the second, and that gain is counted. One that runs out of steps may have up to 50 meV left. The size correction (after Kumagai and Oba) uses a static permittivity of 16 to 51 by axis. Of two sites it is on the one that is lowest at a charge of +1, by 0.02 eV in PBEsol. Its other charges were started only there, and on another site its levels may differ.", "VASP then ran HSE06 on five of the defect's structures and on the perfect cell, with the atoms held. Those are the states that were stable in r²SCAN or might become so, and the hybrid hasn't tested any other charge. The valence-band top is the perfect cell's highest level, moved by r²SCAN's step from its k-point to the true top, and the gap of 4.5 eV is HSE06's by our DFT code.", "A carrier is widely spread in the hybrid. In so small a cell its exchange with itself and the size correction then make its level too deep, so that isn't settled.", "A charge of −1 isn't counted, since its last carriers are probably the band's own, which only so small a cell holds near the defect.", "As the Fermi level rises through the gap, the defect's charge seems to go from +1 to 0, then −1. (+1/0) lies 4.03 eV above the valence-band top and 0.50 eV below the conduction-band bottom. (0/−1) isn't settled, and came out 4.44 eV above the valence-band top and 0.09 eV below the conduction-band bottom.", "Counting from the valence-band top, the study from r²SCAN's energies, in the same gap, has (+1/0) at 3.98 eV. That study's energy at a charge of 0 isn't plain r²SCAN's, whose self-interaction tends to spread a carrier. The trapped electron's energy is taken from its orbital, as calculated in the same structure without that carrier.", "At a charge of +1, it has 6 O at 1.83 to 2.09 Å, where Nb had 6 O at 1.87 to 2.17 Å. At a charge of 0, with one unpaired electron and 63% of the atoms' spin on one W, it has 6 O at 1.83 to 2.08 Å, where Nb had 6 O at 1.87 to 2.17 Å. At a charge of −1, it has 6 O at 1.88 to 2.06 Å, where Nb had 6 O at 1.87 to 2.17 Å.", "In HSE06 some of the charge is in a band at a charge of −3, so that state is left out.", "At a charge of −1 a carrier has a wide orbital, which in so small a cell gains up to 0.14 eV too much by exchange with itself, so it may be bound that much less. With self-interaction taken out, the study in r²SCAN traps an electron 0.55 eV from the conduction-band bottom, at a charge of 0. Methods can differ by half an eV or more on such a carrier, even on one structure.", "Where W has a partly filled d or f shell, its levels are less sure, since its structures and spins are r²SCAN's, and a hybrid too can misplace such a shell. At a charge of −1 the extra electrons spread widely from each of the search's usual starting structures that settled in PBEsol, whose conduction band lies too low. So four distorted starting structures were relaxed again at a k-point where that band lies 0.07 eV higher. None gave a settled structure with those electrons localised in the gap. A DX centre isn't ruled out.", "These further numbers aren't settled. A state at a charge of −3 isn't counted, since some of the charge is in a band. If it is counted, then by HSE06's own states, at +1, 0, −1 and −3, (0/−3) lies 0.14 eV below the conduction-band bottom. The energy of so spread an electron depends on the cell. At its one k-point, the perfect crystal's lowest empty level lies 0.02 eV above the conduction-band bottom, and the electron gains up to 0.14 eV by exchange with itself.", "No starting structure put a second electron into the first one's distortion, so a state with two may lie lower than any here, which would deepen its level or add one."]}, "run_times": {"this_property": ["Our DFT code, r²SCAN single point, 2 runs (36 atoms): 22 s (24 k-points) and 54 s (90 k-points) on 4 vCPUs (Intel Xeon 6975P-C).", "Our DFT code, HSE06 single point (36 atoms, 18 k-points): 1.7 min on 16 vCPUs (AMD EPYC 9R45).", "Our DFT code, r²SCAN single point with band energies (36 atoms, 48 k-points, bands at 4 k-points): 35 s on 4 vCPUs (Intel Xeon 6975P-C).", "Our DFT code, r²SCAN DFPT Γ-point phonons, permittivity and Born charges with their ground state (36 atoms, 24 k-points, further k-points of its own for the field's response): 7 s on one H100 GPU.", "pydefect, finite-size charge corrections, 28 runs: 2 to 4 s each on 4 vCPUs (AMD EPYC), summing to 71 s.", "Its runs, timed or not, include those on the perfect crystal, and the semilocal search for the defect's structures."]}}